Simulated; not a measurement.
{"title": "A matched pair for the selective deposition of HfO₂: Hf(NMe₂)₄, with SiMe₂(NMe₂)₂ as the inhibitor, on W(110) and on Al₂O₃", "precursor": "Hf(NMe₂)₄ [tetrakis(dimethylamido)hafnium]", "inhibitor": "SiMe₂(NMe₂)₂ [bis(dimethylamino)dimethylsilane]", "co-reactant": "H₂O [water]", "series": ["Selective deposition: Hf(NMe₂)₄ [tetrakis(dimethylamido)hafnium], after each inhibitor, on two surfaces. The first is bare W(110), and the second is amorphous Al₂O₃ with 7.2 OH per nm²", "Selective deposition: Hf(NMe₂)₄ [tetrakis(dimethylamido)hafnium], after SiMe₂(NMe₂)₂ [bis(dimethylamino)dimethylsilane], on two surfaces. The first is bare W(110), and the second is each member in turn"], "method": "Plane-wave PAW DFT, on periodic slabs. Learned potentials quenched any glass and proposed the poses and paths, and r²SCAN+rVV10 refined the lowest, so it gives the structures, bond lengths and charges. The other functionals' energies are single points on those structures, with hybrids only where the slab has a gap. A lower pose or path may exist, and only a few sorts of first reaction were searched. On a layer those were up to three sorts at what is left of the surface, and one attack on the inhibitor.", "known_errors": "Such calculations failed our test of whether they predict a measured selectivity. A kinetic rule, which we fixed beforehand, turned their energies into a call of growth on one surface, on the other, or with no selectivity. It was right for 22 of 50 published cases (44%), where always saying “no selectivity” is right for 25. Of the 25 selective cases it got 6 and had 3 backwards, and it called 9 of the other 25 selective. Where all the functionals agreed it was right for 19 of 38. On 24 further cases it got 11, as does that same guess. This tests the slabs, the energies and that rule together, and says nothing of any one energy's accuracy. The simpler comparisons of rates that are given here weren't tested themselves, and neither they nor the methods' agreement should be read as a forecast of whether or where a film grows. Each surface is one small, ideal patch, which is taken to stay as it is. A rate is that of the most reactive site that was found, however scarce, so a face with few such sites can seem as reactive as one with many. Steps, grain boundaries, dirt, later reactions, the precursor's decomposition in the gas and the growth of nuclei are left out, so a ratio of first steps' rates isn't a film's selectivity. This method's transition states missed our check against measurements: r²SCAN+rVV10 put 18 of 19, mostly of small molecules on silicon and metals, lower against the gas than experiments do, and was off by 0.38 eV on average (76% of their mean size, or 3.7 decades in a rate at 250 °C), and rev-vdW-DF2 by 0.30 eV (59%). A second check judged r²SCAN+rVV10's mean errors by pass marks that we fixed beforehand. Its measurements are mostly of small molecules, and its desorptions mostly of weakly bound ones, near 200 K. The 55 free-energy barriers to desorption from metals were 22% off, mostly too high, which passes, but is no better than guessing one value for all (rev-vdW-DF2 was 30% off, mostly too low, and misses). Without Au and Ag r²SCAN+rVV10's error is 32%, which would miss. The 31 on bare oxides and graphite were 18% off, which passes (rev-vdW-DF2 was 29% off, and misses). The 20 prefactors of desorption were 1.5 decades off, mostly too high, which only just passes, but is no better than guessing one value for all. The 16 free-energy barriers to a first reaction on metals were 26% off, mostly too low, which misses (rev-vdW-DF2 was 26% off, mostly too low, and misses). The 14 free-energy barriers to a layer's decomposition on metals were 51% off, mostly too high, which misses, and is no better than guessing one value for all (rev-vdW-DF2 was 50% off, and misses). The worst was four times too high, in a perfect layer that left its fragments no free site, and 3 more layers gave no value. The 10 chances that a precursor reacts at a collision were 4.2 decades off, too high in 8, which misses, and is no better than guessing one value for all (rev-vdW-DF2 was 4.0 decades off, too high in 8, and misses). About half of those references are our estimates from the dose that saturates a face, whereas the calculation is for its best site. The 12 chances that H₂ or CH₄ reacts at a collision with a metal were 1.6 decades off, too high in 12, which passes (rev-vdW-DF2 was 1.0 decades off, too high in 10, and passes). The 43 full layers' densities were 27% off, which misses. On metals the outcome was right for 42 of 43 molecules that react on heating, and 18 of 27 that leave whole, which misses. Another 5 of its slowest cases hadn't ended. No rate was checked for a precursor of Mo, Ru or Hf, on a native oxide, or for any precursor on a layer. The Al₂O₃ slab isn't in its lowest form. The values here count from the slab as it was prepared, unless they say otherwise.", "definitions": "Energies are electronic ones, in eV, with no zero-point term. A binding energy, a top and a reaction energy count from the surface and the molecule apart, and are negative where they lie lower. A reaction's top is its highest saddle, or what stands in for one, and its products may lie higher still. Its barrier is that top above the whole molecule's bound state, as it's given. No barrier was searched between that state and the gas or a path's start, so the desorption barrier is taken as the binding's size. A reaction's values are those of the site where its path was followed, and its product may lie lower at another. A table of the fastest reaction's rates takes each method's own fastest at each temperature. But on a layer each reaction's way in from the gas was followed too, and gives the top where it's the harder step. A layer's loss counts from the intact layer, with any co-reactant apart. It's that of one of the better-held molecules, so a weaker one may go sooner, and the last ones later. A method that has no value for it is given r²SCAN+rVV10's in the fates. Those and the uptakes are a freshly dosed layer's, before any co-reactant. A star marks what is bound to the surface, and ·H a molecule or ligand that has taken up a hydrogen.", "rates": {"about": "Rates are by transition-state theory, from each named method's energies on r²SCAN+rVV10's structures, with a value for each temperature. The spread is the range of the methods' logarithms. rev-vdW-DF2 and optB88-vdW are close kin, so their agreement shows little. Gases are ideal, with their translation, rigid rotation, symmetry number and spin. Calculated vibrations are r²SCAN+rVV10's harmonic ones, of the whole molecule and of the surface's light atoms that it engages. A small imaginary one counts as real, and any under 50 cm⁻¹ is raised to that. Estimated vibrations come from a rule of ours, which turns a gas's rigid motions into soft vibrations and is fitted to calculated ones, so their prefactors are only typical ones. On 919 calculated states, most of them outside that fit, it misses the free energy's thermal part by 12% on average (about 13-fold in a rate at 280 °C), and by far more with bulky ligands, so it's shifted to match a like calculated state where there is one. For a bulky precursor that is bonded or reacting on an insulator's layer, that shift instead comes from fits of ours to how tightly its structure is held, made on about 4,000 calculated states. With each face left out in turn, they miss those states' thermal part by 5% on average (about threefold in a rate at 250 °C). They're less sure in the most crowded states, and at a top that is no saddle. On a conductor's layer the same fits are used, and are less sure, since they were made on insulators. They're corrected there by half of their mean miss on the clean face, for that precursor or else for others. Every site is taken to cover 0.2 nm², to match the calculated one, to ignore its neighbours and to trap each molecule that strikes it while it's empty. Desorption follows from that by detailed balance. “At once” marks a constant over kT/h, about 10¹³ s⁻¹, where this theory fails and no spread is given. A reaction's rate is how fast an unreacted site is converted for good, if that were its only reaction. A product can fall back until its by-product leaves, or until a further step uses it up, which is assumed to take a second. Only the time that a site spends unreacted is counted, so a rate can exceed that step's. A layer's group that leaves as a molecule counts as lost only once it's in the gas. An H atom that splits off an arriving molecule on a metal is assumed not to return. The rate includes the wait for a molecule, so it can't exceed the collisions, and methods that all reach that limit may still differ on the barrier. Tunnelling, other conformers and a weakly bound molecule's free gliding are left out, so the spread isn't the whole error. These are single steps on an ideal face, and not rates of growth.", "celsius": [150, 250, 350], "pressures_Pa": {"precursor": 10, "inhibitor": 100, "co-reactant": 100}}, "surfaces": {"W(110)": {"is": "bare W(110)", "work_function_eV": {"r²SCAN+rVV10": 4.99}}, "Al₂O₃": {"is": "amorphous Al₂O₃ with 7.2 OH per nm²", "note": "This is one patch of 1.1 nm² of one glass, whose sites differ from each other and from other patches'.", "slab's_band_edges_from_the_vacuum_eV": {"r²SCAN+rVV10": {"highest_filled": -6.72, "lowest_empty": -2.14}, "HSE06-D3(BJ)": {"highest_filled": -7.6, "lowest_empty": -1.92}}}}, "precursor_on_the_clean_surfaces": {"W(110)": {"cell": "1.13 nm², 64 atoms before the gas, 3×3 k-points and 510 eV", "whole_molecule": {"held_by": "3 bonds between its Hf and the face's W and 3 bonds between its N and the face's W", "shortest_distances_Å": {"its Hf to the face's W": 2.97, "its N to the face's W": 2.3}, "its_most_stretched_bond": "Hf–N, by 7%", "bader_charge_of_the_bound_molecule_e": -0.37, "binding_energy_eV": {"r²SCAN+rVV10": -4.02, "rev-vdW-DF2": -3.41, "optB88-vdW": -3.36, "spread": "0.66 eV (16%)"}, "vibrations": "calculated", "desorption": {"log10_prefactor_per_second_at_250_C": 23.8, "log10_rate_constant_per_second": {"r²SCAN+rVV10": [-23.7, -14.6, -8.5], "rev-vdW-DF2": [-16.6, -8.8, -3.6], "optB88-vdW": [-15.9, -8.3, -3.2], "spread": [7.8, 6.3, 5.3]}}}, "fastest_reaction_by_r²SCAN+rVV10_at_250_C": {"equation": "Hf(NMe₂)₄ → C₈H₂₃HfN₄* + H*, by C–H scission", "sort": "scission of one of its C–H bonds", "lengths_at_its_top_Å": {"C–H, parting": 1.48}, "bader_charge_of_the_gas's_atoms_at_its_end_e": -1.24, "barrier_eV": {"r²SCAN+rVV10": 0.4, "rev-vdW-DF2": 0.37, "optB88-vdW": 0.44, "spread": "0.07 eV (18%)"}, "top_eV": {"r²SCAN+rVV10": -3.62, "rev-vdW-DF2": -3.04, "optB88-vdW": -2.92, "spread": "0.70 eV (19%)"}, "reaction_energy_eV": {"r²SCAN+rVV10": -4.89, "rev-vdW-DF2": -4.13, "optB88-vdW": -3.96, "spread": "0.93 eV (19%)"}, "vibrations": "calculated", "log10_prefactor_per_second_at_250_C": 13.2}, "log10_rate_of_the_fastest_reaction_per_site_per_second": {"r²SCAN+rVV10": [4.1, 4.1, 4.0], "rev-vdW-DF2": [4.1, 4.1, 4.0], "optB88-vdW": [4.1, 4.1, 4.0], "spread": [0.0, 0.0, 0.0]}, "other_reactions": [{"equation": "Hf(NMe₂)₄ → Hf(NMe₂)₃* + NMe₂*", "doubts": ["Some of these results are doubtful; see the notes after them."], "r²SCAN+rVV10": {"reaction_energy_eV": -4.24}, "notes_on_the_results": {"doubts": ["At 250 °C its product mostly falls back.", "One of its bonds parts where no saddle was located, so its saddle is that of another stage."]}}]}, "Al₂O₃": "It isn't given here."}, "inhibitor_on_the_clean_surfaces": {"W(110)": {"cell": "1.13 nm², 64 atoms before the gas, 3×3 k-points and 510 eV", "whole_molecule": {"held_by": "2 bonds between its N and the face's W", "shortest_distances_Å": {"its N to the face's W": 2.38}, "its_most_stretched_bond": "Si–N, by 5%", "bader_charge_of_the_bound_molecule_e": -0.11, "binding_energy_eV": {"r²SCAN+rVV10": -1.95, "rev-vdW-DF2": -1.6, "optB88-vdW": -1.61, "spread": "0.35 eV (18%)"}, "vibrations": "calculated", "desorption": {"log10_prefactor_per_second_at_250_C": 20.9, "log10_rate_constant_per_second": {"r²SCAN+rVV10": [-1.4, 2.9, 5.7], "rev-vdW-DF2": [2.7, 6.2, 8.5], "optB88-vdW": [2.5, 6.1, 8.4], "spread": [4.1, 3.3, 2.8]}}}, "fastest_reaction_by_r²SCAN+rVV10_at_250_C": {"equation": "SiMe₂(NMe₂)₂ → C₆H₁₇N₂Si* + H*, by C–H scission", "sort": "scission of one of its C–H bonds", "lengths_at_its_top_Å": {"C–H, parting": 1.41}, "bader_charge_of_the_gas's_atoms_at_its_end_e": -0.96, "barrier_eV": {"r²SCAN+rVV10": 0.21, "rev-vdW-DF2": 0.23, "optB88-vdW": 0.34, "spread": "0.13 eV (62%)"}, "top_eV": {"r²SCAN+rVV10": -1.74, "rev-vdW-DF2": -1.37, "optB88-vdW": -1.27, "spread": "0.47 eV (27%)"}, "vibrations": "calculated and estimated", "log10_prefactor_per_second_at_250_C": 12.4}, "log10_rate_of_the_fastest_reaction_per_site_per_second": {"r²SCAN+rVV10": [5.3, 5.3, 5.2], "rev-vdW-DF2": [5.3, 5.3, 5.2], "optB88-vdW": [5.3, 5.3, 5.2], "spread": [0.0, 0.0, 0.0]}, "other_reactions": [{"equation": "SiMe₂(NMe₂)₂ → SiMe₂(NMe₂)* + NMe₂*", "doubts": ["Some of these results are doubtful; see the notes after them."], "notes_on_the_results": {"doubts": ["On its path the molecule comes near its periodic image, so the values include that contact.", "Its reaction energy is that of a lower form of the product, to which no way was calculated."]}}]}, "Al₂O₃": {"cell": "1.11 nm², 111 atoms before the gas, 1×1 k-points and 540 eV", "whole_molecule": {"held_by": "1 bond between its N and the face's Al and 1 hydrogen bond between its N and the face's H", "shortest_distances_Å": {"its N to the face's Al": 2.14, "its N to the face's H": 1.72}, "its_most_stretched_bond": "Si–N, by 6%", "bader_charge_of_the_bound_molecule_e": 0.06, "binding_energy_eV": {"r²SCAN+rVV10": -1.41, "rev-vdW-DF2": -1.26, "optB88-vdW": -1.57, "HSE06-D3(BJ)": -1.4, "ωB97M-V": -1.52, "spread": "0.31 eV (22%)"}, "vibrations": "calculated", "desorption": {"log10_prefactor_per_second_at_250_C": 21.1, "log10_rate_constant_per_second": {"r²SCAN+rVV10": [6.0, 8.9, 10.8], "rev-vdW-DF2": [7.7, 10.3, 12.0], "optB88-vdW": [4.1, 7.4, 9.6], "HSE06-D3(BJ)": [6.1, 9.0, 10.9], "ωB97M-V": [4.6, 7.8, 9.9], "spread": [3.6, 2.9, 2.4]}}}, "fastest_reaction_by_r²SCAN+rVV10_at_250_C": {"equation": "O–H* + SiMe₂(NMe₂)₂ → O–SiMe₂(NMe₂)* + HNMe₂", "sort": "exchange of its NMe₂ with the face's O–H", "lengths_at_its_top_Å": {"O–H, parting": 1.28, "H–N, forming": 1.19, "Si–O, forming": 2.71}, "barrier_eV": {"r²SCAN+rVV10": 0.86, "rev-vdW-DF2": 0.81, "optB88-vdW": 0.89, "HSE06-D3(BJ)": 0.98, "ωB97M-V": 1.01, "spread": "0.20 eV (23%)"}, "top_eV": {"r²SCAN+rVV10": -0.55, "rev-vdW-DF2": -0.45, "optB88-vdW": -0.68, "HSE06-D3(BJ)": -0.42, "ωB97M-V": -0.51, "spread": "0.26 eV (47%)"}, "desorption_barrier_of_the_by_product_eV": {"r²SCAN+rVV10": 0.49, "rev-vdW-DF2": 0.39, "optB88-vdW": 0.53, "HSE06-D3(BJ)": 0.47, "ωB97M-V": 0.49, "spread": "0.14 eV (29%)"}, "vibrations": "calculated", "log10_prefactor_per_second_at_250_C": 11.7}, "log10_rate_of_the_fastest_reaction_per_site_per_second": {"r²SCAN+rVV10": [1.9, 0.7, -0.1], "rev-vdW-DF2": [0.8, -0.2, -0.8], "optB88-vdW": [2.3, 2.0, 1.0], "HSE06-D3(BJ)": [0.4, -0.4, -1.1], "ωB97M-V": [0.8, 0.4, -0.3], "spread": [1.9, 2.4, 2.1]}, "other_reactions": [{"equation": "SiMe₂(NMe₂)₂ → SiMe₂(NMe₂)* + NMe₂*, with one of the face's OH pulled off it and onto the Si in the product's settled form, so that the unit has no bond to the face", "doubts": ["Some of these results are doubtful; see the notes after them."], "notes_on_the_results": {"doubts": ["One of its bonds parts where no saddle was located, so its saddle is that of another stage.", "Its product is a neutral SiC₄H₁₃NO with no bond to the face, which could desorb. That wasn't calculated, so its rate isn't that of anything's staying, and leaves out any escape before that product falls back.", "Its reaction energy is that of a lower form of the product, to which no way was calculated."]}}]}}, "inhibitor_layers": {"W(110)": {"form": "a layer of SiC₄H₁₂N and C₂H₆N from SiMe₂(NMe₂)₂, held by Si–W and N–W bonds (SiMe₂(NMe₂)₂ → SiC₄H₁₂N* + C₂H₆N*)", "molecules_in_the_cell": 2, "molecules_per_nm2": 1.3, "height_Å": 4.6, "bonds_to_the_face_of_its_largest_fragment": {"Si–W": {"for_each_molecule": 2.0, "mean_Å": 2.73}, "N–W": {"for_each_molecule": 1.0, "mean_Å": 2.28}}, "share_of_the_face_hidden_from_above": 0.83, "widest_opening_from_above_Å": 2.0, "widest_opening_with_one_missing_Å": 6.2, "energy_of_adding_the_first_eV": {"r²SCAN+rVV10": -3.34, "rev-vdW-DF2": -3.0, "optB88-vdW": -2.93, "spread": "0.41 eV (12%)"}, "loss_by_heat": {"equation": "C₄H₁₂NSi* → CH₃* + C₃H₉NSi*", "doubts": ["Only the scission of one of each molecule's Si–C bonds was searched. Its other bonds may part far sooner.", "Some of these results are doubtful; see the notes after them."], "top_eV": {"r²SCAN+rVV10": 0.74, "rev-vdW-DF2": 0.73, "optB88-vdW": 0.76, "spread": "0.03 eV (4%)"}, "reaction_energy_eV": {"r²SCAN+rVV10": 0.48, "rev-vdW-DF2": 0.46, "optB88-vdW": 0.49, "spread": "0.03 eV (6%)"}, "vibrations": "calculated and estimated", "log10_rate_of_crossing_its_top_per_molecule_per_second": {"r²SCAN+rVV10": [4.2, 5.9, 7.0], "rev-vdW-DF2": [4.4, 6.0, 7.1], "optB88-vdW": [4.0, 5.7, 6.9], "spread": [0.4, 0.3, 0.2]}, "notes_on_the_results": {"doubts": ["By r²SCAN+rVV10 at 250 °C its product mostly falls back, so its rate of crossing is an upper limit on its decomposing by this path.", "In C₄H₁₂NSi* → CH₃* + C₃H₉NSi* nothing was followed to the gas. Its products lie where the path ended, which may be far above their lowest places. So the molecule may decompose nearly as fast as it crosses that top."]}}, "loss_by_H₂O": {"equation": "C₄H₁₂NSi* + H₂O → C₄H₁₃NOSi + H*", "doubts": ["Some of these results are doubtful; see the notes after them."], "top_eV": {"r²SCAN+rVV10": -0.08, "rev-vdW-DF2": 0.04, "optB88-vdW": 0.07, "spread": "0.15 eV"}, "reaction_energy_with_the_by_product_in_the_gas_eV": {"r²SCAN+rVV10": 0.48, "rev-vdW-DF2": 0.45, "optB88-vdW": 0.45, "spread": "0.03 eV (6%)"}, "vibrations": "calculated", "log10_rate_per_molecule_per_second": {"r²SCAN+rVV10": [-5.7, -0.9, 2.3], "rev-vdW-DF2": [-2.1, 1.9, 2.4], "optB88-vdW": [-2.4, 1.7, 2.1], "spread": [3.6, 2.8, 0.3]}, "notes_on_the_results": {"doubts": ["Its path passes through a minimum at -1.71 eV in r²SCAN+rVV10, and its rate includes the wait there, with another state's vibrations standing in for that minimum's.", "The layer is crowded, in that its weakest molecule gains 0.4 eV less than a lone one in r²SCAN+rVV10. Any one molecule's loss can relieve that, so a fast loss may only thin the layer."]}}}, "Al₂O₃": {"form": "a layer of SiC₄H₁₂N from SiMe₂(NMe₂)₂, held by Si–O bonds, in place of some of the face's H (SiMe₂(NMe₂)₂ + H* → SiC₄H₁₂N* + C₂H₇N)", "molecules_in_the_cell": 2, "molecules_per_nm2": 1.8, "height_Å": 3.6, "bonds_to_the_face": {"Si–O": {"for_each_molecule": 1.0, "mean_Å": 1.65}}, "hydrogen_bonds": {"the face's O–H to its N": {"for_each_molecule": 1.0, "mean_Å": 2.12}}, "share_of_the_face_hidden_from_above": 0.73, "widest_opening_from_above_Å": 3.0, "widest_opening_with_one_missing_Å": 7.0, "face's_protons_left_in_the_cell": {"O–H": 6}, "energy_of_adding_the_first_eV": {"r²SCAN+rVV10": -1.49, "rev-vdW-DF2": -1.36, "optB88-vdW": -1.55, "HSE06-D3(BJ)": -1.55, "ωB97M-V": -1.46, "spread": "0.19 eV (13%)"}, "loss_by_heat": {"equation": "C₄H₁₂NOSi* + H* → C₄H₁₃NOSi", "doubts": ["Some of these results are doubtful; see the notes after them."], "top_eV": {"r²SCAN+rVV10": 0.45, "rev-vdW-DF2": 0.39, "optB88-vdW": 0.4, "HSE06-D3(BJ)": 0.48, "ωB97M-V": 0.55, "spread": "0.16 eV (36%)"}, "note": "In r²SCAN+rVV10 its top is crossed far faster than this, and the rate is set by the escape of what leaves.", "reaction_energy_with_the_by_product_adsorbed_eV": {"r²SCAN+rVV10": 0.38, "rev-vdW-DF2": 0.32, "optB88-vdW": 0.3, "HSE06-D3(BJ)": 0.41, "ωB97M-V": 0.39, "spread": "0.11 eV (29%)"}, "reaction_energy_with_the_by_product_in_the_gas_eV": {"r²SCAN+rVV10": 1.76, "rev-vdW-DF2": 1.56, "optB88-vdW": 1.81, "HSE06-D3(BJ)": 1.86, "ωB97M-V": 1.78, "spread": "0.30 eV (17%)"}, "vibrations": "calculated", "log10_rate_per_molecule_per_second": {"r²SCAN+rVV10": [-0.3, 3.5, 6.0], "rev-vdW-DF2": [2.1, 5.4, 7.7], "optB88-vdW": [-0.9, 3.0, 5.6], "HSE06-D3(BJ)": [-1.5, 2.5, 5.2], "ωB97M-V": [-0.5, 3.3, 5.9], "spread": [3.6, 2.9, 2.5]}, "notes_on_the_results": {"doubts": ["The layer is crowded, in that its weakest molecule gains 0.3 eV less than a lone one in r²SCAN+rVV10. Any one molecule's loss can relieve that, so a fast loss may only thin the layer."]}}, "loss_by_H₂O": {"equation": "C₄H₁₂NOSi* + H₂O → C₄H₁₃NOSi + OH*", "doubts": ["Some of these results are doubtful; see the notes after them."], "top_eV": {"r²SCAN+rVV10": 0.3, "rev-vdW-DF2": 0.44, "optB88-vdW": 0.41, "HSE06-D3(BJ)": 0.47, "ωB97M-V": 0.41, "spread": "0.17 eV (57%)"}, "reaction_energy_with_the_by_product_in_the_gas_eV": {"r²SCAN+rVV10": 0.99, "rev-vdW-DF2": 0.95, "optB88-vdW": 1.17, "HSE06-D3(BJ)": 1.11, "ωB97M-V": 1.06, "spread": "0.22 eV (22%)"}, "vibrations": "calculated", "log10_rate_per_molecule_per_second": {"r²SCAN+rVV10": [-3.0, -1.5, -1.0], "rev-vdW-DF2": [-4.1, -2.9, -2.1], "optB88-vdW": [-5.1, -2.8, -1.9], "HSE06-D3(BJ)": [-4.5, -3.1, -2.3], "ωB97M-V": [-3.9, -2.5, -1.8], "spread": [2.1, 1.6, 1.3]}, "notes_on_the_results": {"doubts": ["The layer is crowded, in that its weakest molecule gains 0.3 eV less than a lone one in r²SCAN+rVV10. Any one molecule's loss can relieve that, so a fast loss may only thin the layer."]}}}}, "precursor_on_a_full_layer": {"W(110)": {"note": "These take the layer as given, though r²SCAN+rVV10 doesn't show it to stay at 150 or 250 or 350 °C.", "cell": "1.48 nm², with 138 atoms in the slab and its layer, 2×2 k-points and a cutoff of 510 eV", "whole_molecule": {"held_by": "no bond or hydrogen bond, going by distances", "shortest_distances_Å": {"its C to an inhibitor's H": 2.64}, "height_of_its_Hf_above_the_undisturbed_layer's_highest_heavy_atom_Å": 3.3, "bader_charge_of_the_bound_molecule_e": 0.0, "binding_energy_eV": {"r²SCAN+rVV10": -0.78, "rev-vdW-DF2": -0.64, "optB88-vdW": -0.93, "spread": "0.29 eV (37%)"}, "vibrations": "estimated", "desorption": {"log10_prefactor_per_second_at_250_C": 19.1, "log10_rate_constant_per_second": {"r²SCAN+rVV10": [11.2, 12.7, "at once"], "rev-vdW-DF2": [12.8, "at once", "at once"], "optB88-vdW": [9.4, 11.3, 12.5], "spread": [3.4, null, null]}}}, "fastest_reaction_by_r²SCAN+rVV10_at_250_C": {"equation": "Hf(NMe₂)₄ → C₈H₂₃HfN₄* + H*, by C–H scission", "doubts": ["Some of these results are doubtful; see the notes after them."], "sort": "scission of one of its C–H bonds", "lengths_at_its_top_Å": {"C–H, parting": 1.58}, "barrier_eV": {"r²SCAN+rVV10": 1.56, "rev-vdW-DF2": 1.67, "optB88-vdW": 1.76, "spread": "0.20 eV (13%)"}, "top_eV": {"r²SCAN+rVV10": 0.78, "rev-vdW-DF2": 1.03, "optB88-vdW": 0.84, "spread": "0.25 eV (32%)"}, "reaction_energy_eV": {"r²SCAN+rVV10": 0.21, "rev-vdW-DF2": 0.55, "optB88-vdW": 0.35, "spread": "0.34 eV (162%)"}, "vibrations": "estimated", "log10_prefactor_per_second_at_250_C": 10.9, "notes_on_the_results": {"doubts": ["By r²SCAN+rVV10 at 250 °C its H could return within a second, so its rate holds only if that H is carried off.", "Its saddle wasn't followed down to the reactants and the products.", "The search moved inhibitors by up to 2.2 Å across the face, and the energies include that. No barrier to those moves was calculated, so the layer may block more than this shows."]}}, "log10_rate_of_the_fastest_reaction_per_site_per_second": {"r²SCAN+rVV10": [-12.4, -10.9, -9.8], "rev-vdW-DF2": [-15.4, -13.3, -11.9], "optB88-vdW": [-13.1, -11.4, -10.3], "spread": [3.0, 2.4, 2.1]}, "other_reactions": [{"equation": "Hf(NMe₂)₄ → Hf(NMe₂)₃* + NMe₂*", "doubts": ["Some of these results are doubtful; see the notes after them."], "r²SCAN+rVV10": {"reaction_energy_eV": 0.93}, "notes_on_the_results": {"doubts": ["At 250 °C its product mostly falls back.", "Its saddle wasn't followed down to the reactants and the products.", "The search moved inhibitors by up to 2.6 Å across the face, and the energies include that. No barrier to those moves was calculated, so the layer may block more than this shows."]}}]}, "Al₂O₃": {"note": "These take the layer as given, though r²SCAN+rVV10 doesn't show it to stay at 250 or 350 °C.", "cell": "1.11 nm², with 145 atoms in the slab and its layer, 1×1 k-points and a cutoff of 540 eV", "whole_molecule": {"held_by": "no bond or hydrogen bond, going by distances", "shortest_distances_Å": {"its H to an inhibitor's Si": 2.95}, "height_of_its_Hf_above_the_undisturbed_layer's_highest_heavy_atom_Å": 3.0, "bader_charge_of_the_bound_molecule_e": 0.01, "binding_energy_eV": {"r²SCAN+rVV10": -0.64, "rev-vdW-DF2": -0.55, "optB88-vdW": -0.86, "HSE06-D3(BJ)": -0.68, "ωB97M-V": -0.71, "spread": "0.31 eV (48%)"}, "vibrations": "estimated", "desorption": {"log10_rate_constant_per_second": {"r²SCAN+rVV10": [12.8, "at once", "at once"], "rev-vdW-DF2": ["at once", "at once", "at once"], "optB88-vdW": [10.2, 11.9, 13.1], "HSE06-D3(BJ)": [12.3, "at once", "at once"], "ωB97M-V": [11.9, "at once", "at once"]}}}, "fastest_reaction_by_r²SCAN+rVV10_at_250_C": {"equation": "O–H* + Hf(NMe₂)₄ → O–Hf(NMe₂)₃* + HNMe₂", "doubts": ["Some of these results are doubtful; see the notes after them."], "sort": "exchange of its NMe₂ with the face's O–H", "lengths_at_its_top_Å": {"O–H, parting": 1.1, "H–N, forming": 1.43, "Hf–O, forming": 2.32}, "barrier_eV": {"r²SCAN+rVV10": 0.33, "rev-vdW-DF2": 0.55, "optB88-vdW": 0.37, "HSE06-D3(BJ)": 0.43, "ωB97M-V": 0.21, "spread": "0.34 eV (103%)"}, "top_eV": {"r²SCAN+rVV10": -0.32, "rev-vdW-DF2": 0.0, "optB88-vdW": -0.49, "HSE06-D3(BJ)": -0.25, "ωB97M-V": -0.51, "spread": "0.51 eV (159%)"}, "reaction_energy_with_the_by_product_in_the_gas_eV": {"r²SCAN+rVV10": -0.74, "rev-vdW-DF2": -0.55, "optB88-vdW": -0.92, "HSE06-D3(BJ)": -0.83, "ωB97M-V": -0.96, "spread": "0.41 eV (55%)"}, "desorption_barrier_of_the_by_product_eV": {"r²SCAN+rVV10": 0.4, "rev-vdW-DF2": 0.2, "optB88-vdW": 0.39, "HSE06-D3(BJ)": 0.22, "ωB97M-V": 0.52, "spread": "0.32 eV (80%)"}, "vibrations": "calculated and estimated", "log10_prefactor_per_second_at_250_C": 8.2, "notes_on_the_results": {"doubts": ["Other bonds changed too, or an inhibitor was pushed up, and the energies include that."]}}, "log10_rate_of_the_fastest_reaction_per_site_per_second": {"r²SCAN+rVV10": [-3.7, -4.3, -4.8], "rev-vdW-DF2": [-7.5, -7.4, -7.3], "optB88-vdW": [-1.6, -2.7, -3.4], "HSE06-D3(BJ)": [-4.4, -4.9, -5.3], "ωB97M-V": [-1.4, -2.5, -3.2], "spread": [6.1, 4.9, 4.1]}}}, "precursor_on_a_layer_with_one_molecule_missing": {"W(110)": {"note": "These take the layer as given, though r²SCAN+rVV10 doesn't show it to stay at 150 or 250 or 350 °C.", "cell": "1.48 nm², with 111 atoms in the slab and its layer, 2×2 k-points and a cutoff of 510 eV", "not_searched": ["No further reaction was searched, since in the learned potential the precursor reacts freely with the face itself."], "whole_molecule": {"held_by": "bonding of its N to the face's W and bonding of its Hf to the face's W", "shortest_distances_Å": {"its Hf to the face's W": 3.2, "its N to the face's W": 2.24}, "height_of_its_Hf_above_the_undisturbed_layer's_highest_heavy_atom_Å": -0.7, "bader_charge_of_the_bound_molecule_e": -0.26, "binding_energy_eV": {"rev-vdW-DF2": -1.96, "optB88-vdW": -2.12}, "vibrations": "estimated", "desorption": {"log10_prefactor_per_second_at_250_C": 24.5, "log10_rate_constant_per_second": {"r²SCAN+rVV10": [-4.1, 1.4, 5.1], "rev-vdW-DF2": [1.6, 6.0, 9.0], "optB88-vdW": [-0.3, 4.5, 7.7], "spread": [5.7, 4.6, 3.9]}}}, "fastest_reaction_by_r²SCAN+rVV10_at_250_C": {"equation": "Hf(NMe₂)₄ → C₈H₂₃HfN₄* + H*, by C–H scission", "sort": "scission of one of its C–H bonds", "lengths_at_its_top_Å": {"C–H, parting": 1.48}, "barrier_eV": {"r²SCAN+rVV10": 0.38, "rev-vdW-DF2": 0.35, "optB88-vdW": 0.44, "spread": "0.09 eV (24%)"}, "top_eV": {"r²SCAN+rVV10": -2.05, "rev-vdW-DF2": -1.61, "optB88-vdW": -1.68, "spread": "0.44 eV (21%)"}, "reaction_energy_eV": {"r²SCAN+rVV10": -2.94, "rev-vdW-DF2": -2.41, "optB88-vdW": -2.52, "spread": "0.53 eV (18%)"}, "vibrations": "estimated", "log10_prefactor_per_second_at_250_C": 13.1}, "log10_rate_of_the_fastest_reaction_per_site_per_second": {"r²SCAN+rVV10": [4.1, 4.1, 4.0], "rev-vdW-DF2": [4.1, 4.1, 4.0], "optB88-vdW": [4.1, 4.1, 4.0], "spread": [0.0, 0.0, 0.0]}}, "Al₂O₃": {"note": "These take the layer as given, though r²SCAN+rVV10 doesn't show it to stay at 250 or 350 °C.", "cell": "1.11 nm², with 128 atoms in the slab and its layer, 1×1 k-points and a cutoff of 540 eV", "doubts": ["Some of these results are doubtful; see the notes after them."], "whole_molecule": {"held_by": "bonding of its Hf to the face's O and hydrogen bonding of its N to the face's H", "shortest_distances_Å": {"its N to the face's H": 2.09, "its Hf to the face's O": 2.33}, "height_of_its_Hf_above_the_undisturbed_layer's_highest_heavy_atom_Å": -0.2, "bader_charge_of_the_bound_molecule_e": 0.01, "binding_energy_eV": {"r²SCAN+rVV10": -1.51, "rev-vdW-DF2": -1.27, "optB88-vdW": -1.71, "HSE06-D3(BJ)": -1.57, "ωB97M-V": -1.6, "spread": "0.44 eV (29%)"}, "vibrations": "estimated", "desorption": {"log10_prefactor_per_second_at_250_C": 20.7, "log10_rate_constant_per_second": {"r²SCAN+rVV10": [3.7, 6.9, 9.1], "rev-vdW-DF2": [6.6, 9.3, 11.1], "optB88-vdW": [1.4, 5.1, 7.6], "HSE06-D3(BJ)": [3.0, 6.4, 8.7], "ωB97M-V": [2.7, 6.2, 8.5], "spread": [5.2, 4.2, 3.5]}}}, "fastest_reaction_by_r²SCAN+rVV10_at_250_C": {"equation": "O–H* + Hf(NMe₂)₄ → O–Hf(NMe₂)₃* + HNMe₂, where the product has changes beyond this equation (with all the products on the surface, 1 more N–H bond formed with the surface's H)", "doubts": ["Some of these results are doubtful; see the notes after them."], "sort": "exchange of its NMe₂ with the face's O–H", "lengths_at_its_top_Å": {"O–H, parting": 1.08, "H–N, forming": 1.51, "Hf–O, forming": 2.19}, "barrier_eV": "Its top lies below the bound state that is given.", "top_eV": {"r²SCAN+rVV10": -1.55, "rev-vdW-DF2": -1.32, "optB88-vdW": -1.74, "HSE06-D3(BJ)": -1.57, "ωB97M-V": -1.58, "spread": "0.42 eV (27%)"}, "reaction_energy_with_the_by_product_in_the_gas_eV": {"r²SCAN+rVV10": -1.6, "rev-vdW-DF2": -1.47, "optB88-vdW": -1.8, "HSE06-D3(BJ)": -1.77, "ωB97M-V": -1.7, "spread": "0.33 eV (21%)"}, "desorption_barrier_of_the_by_product_eV": {"r²SCAN+rVV10": 1.67, "rev-vdW-DF2": 1.52, "optB88-vdW": 1.72, "HSE06-D3(BJ)": 1.52, "ωB97M-V": 1.75, "spread": "0.23 eV (14%)"}, "vibrations": "estimated", "log10_prefactor_per_second_at_250_C": 12.2, "notes_on_the_results": {"doubts": ["Other bonds changed too, or an inhibitor was pushed up, and the energies include that."]}}, "log10_rate_of_the_fastest_reaction_per_site_per_second": {"r²SCAN+rVV10": [4.1, 4.1, 4.0], "rev-vdW-DF2": [4.1, 4.1, 4.0], "optB88-vdW": [4.1, 4.1, 4.0], "HSE06-D3(BJ)": [4.1, 4.1, 4.0], "ωB97M-V": [4.1, 4.1, 4.0], "spread": [0.0, 0.0, 0.0]}, "notes_on_the_results": {"doubts": ["The bound precursor comes within 2.8 Å of its periodic image, so its energy includes that contact."]}}}, "comparison": {"about": "These are calculated steps on ideal slabs, and no forecast of whether or where a film grows, even where the methods agree. A rule that we built on such steps called 22 of 50 published cases of selective deposition rightly (44%), where always saying “no selectivity” gets 25. What follows comes from the same states as the rates above. The precursor's uptake is how often an empty site gains it for at least a second. Where the bound molecule stays that long, every collision is assumed to count, less any that a calculated saddle before that state turns back. Otherwise it's the collisions times the chance of its likeliest reaction that leaves its central atom there. It has a range where a product can fall back or carry that atom off, or where the whole molecule, if it ignored its neighbours, would fill most sites but leaves within a second, as the further step that uses that state up takes a second or no time. Where r²SCAN+rVV10 has a by-product leave within that second, its calculated exit is the further step, and gives no range. By our own criterion the inhibitor stays where a lone molecule takes the layer's form within 100 s at 100 Pa, and then can't return to the gas within a second. A form that loses an H to a metal, or an acidic one to a bare metallic nitride's N or a metal's adsorbed O (whose hop to the metal is assumed), stays instead unless it's over 0.2 eV uphill in free energy, with that H adsorbed or gone as H₂ at 0.1 Pa, and always where we lack the H's energy. The layer is then taken to be complete, unless heat removes one of its molecules, or takes one over the top of a scission on a metal (other than a β hydrogen's), within a second, which may only thin it, and the precursor then has no rate. Nor has it where a form that wouldn't last crosses such a top, or loses one of two fragments other than H, sooner than it returns to the gas. Otherwise, where no form stays the surface is taken to be clean, though a few molecules may still break there, and where only another form does, whose layer wasn't calculated, the precursor has no rate. A layer is full by our own cut-off on what a further molecule gains, and a missing molecule's site is as it was before the inhibitor came. Further bonds, cross-links and reactions of a molecule's leftover ligands are left out, and only a few sorts of loss were searched. A form that has given off a by-product is assumed not to return, though on a hydroxylated oxide it might, by taking a neighbouring OH's proton.", "the_inhibitor's_fate": {"W(110)": {"note": "These leave out a possible way of decomposing, which wasn't searched.", "r²SCAN+rVV10": ["thins or decomposes", "thins or decomposes", "thins or decomposes"], "rev-vdW-DF2": ["thins or decomposes", "thins or decomposes", "thins or decomposes"], "optB88-vdW": ["thins or decomposes", "thins or decomposes", "thins or decomposes"]}, "Al₂O₃": {"r²SCAN+rVV10": ["stays", "thins or decomposes", "thins or decomposes"], "rev-vdW-DF2": ["thins or decomposes", "thins or decomposes", "thins or decomposes"], "optB88-vdW": ["stays", "thins or decomposes", "thins or decomposes"], "HSE06-D3(BJ)": ["stays", "thins or decomposes", "thins or decomposes"], "ωB97M-V": ["stays", "thins or decomposes", "thins or decomposes"]}}, "at_250_C": {"the inhibitor": "By r²SCAN+rVV10, on W(110) the inhibitor thins or decomposes, and on Al₂O₃ it thins or decomposes. On W(110) heat breaks up a better-held molecule of the layer in very roughly 10^-6 s (C₄H₁₂NSi* → CH₃* + C₃H₉NSi*, +0.5 eV), though its fragments may rejoin. What that leaves can differ from the calculated gap. On W(110) H₂O removes a better-held molecule of the layer in about 10^1 s (C₄H₁₂NSi* + H₂O → C₄H₁₃NOSi + H*, +0.5 eV), which may only thin it, as it's crowded. What that leaves can differ from the calculated gap. On Al₂O₃ heat removes a better-held molecule of the layer in about 10^-3 s (C₄H₁₂NOSi* + H* → C₄H₁₃NOSi, +1.8 eV). What that leaves can differ from the calculated gap. On Al₂O₃ H₂O removes a better-held molecule of the layer in about 10^2 s (C₄H₁₂NOSi* + H₂O → C₄H₁₃NOSi + OH*, +1.0 eV), which may only thin it, as it's crowded. What that leaves can differ from the calculated gap."}}}